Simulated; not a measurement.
{"material": "amorphous SiO₂/largely crystalline HfO₂ with an oxide layer of 75% Ca and 25% La", "family": "dipole layers between amorphous silica and largely crystalline hafnia", "design": {"dopant": "La", "codopant": "Ca", "share": 75}, "added_cations_1e14_per_cm2": {"Ca": 5.44, "La": 1.81}, "method": "Learned potentials made this structure. NEP89 quenched the two films, and PET-MAD relaxed them, and then, with every mass set to 25 u, melted the middle of the stack at 5000 K, held it at 3200 K for 4.5 ps, cooled it to 1400 K in 9 ps and then to 100 K, and relaxed it. r²SCAN at 500 eV (PAW, Γ point, dipole correction) then relaxed it for up to 12 steps, towards 0.12 eV/Å. Atoms tagged 0 stayed where the potentials put them, and those tagged 2 moved as one body. The undoped stacks' and crystalline oxides' values were calculated beforehand in the DFT code, with the same PAW files. A threshold shift is the vacuum step of a blank, which is the same stack with a layer of HfO₂, less this stack's.", "check_against_measurements": "This method missed its check: for six elements, differences between mean shifts were 0.32 V off, where 0.25 was allowed and predicting no change gives 0.44. That supports a large change's direction, and not its size. The other quantities are unchecked. No measured shift was compared for Ca.", "limits": "There is no silicon channel, gate metal or fixed charge, and the layer was put at the interface by hand. The potentials have no explicit long-range electrostatics. PET-MAD's energies favour large dipoles more than r²SCAN's do, so it probably exaggerates differences between layers. The slab's free faces can set its gap. The melt's height is fixed by an assumed volume for each oxide, which the added thickness mostly repeats.", "note": "This is one small glass. Its step scatters from glass to glass by 0.6 to 1.2 V, depending on the layer, so only the mean of many is a prediction. A state's shares are as the DFT code divides it among the atoms, and another division would give other shares.", "zero_of_the_shifts": "The blank only adds HfO₂ to HfO₂, which should shift nothing, yet its vacuum step lies 0.26 ± 0.05 V from that of the stack with no layer, for an unknown cause. So the zero of these shifts is unsure by about that much, and those from the blank were mostly more negative than the measured ones.", "threshold_shift_of_all_cells_V": {"mean": -0.811, "standard_error": 0.077, "cells": 128, "mean_from_the_stack_with_no_layer": -0.547}, "r2SCAN": {"vacuum_step_hafnia_less_silica_eV": -2.201, "slab_gap_eV": 3.358, "highest_filled_state_shares": {"O": 0.91, "Si": 0.0, "Hf": 0.0, "La": 0.0, "Ca": 0.08}, "lowest_empty_state_shares": {"O": 0.42, "Si": 0.0, "Hf": 0.58, "La": 0.0, "Ca": 0.0}, "threshold_shift_V": 1.453, "largest_force_left_eV_per_angstrom": 0.078, "dopants": {"Ca": {"effective_coordination_number": 4.7, "oxygen_bond_angstrom": 2.346, "share_of_its_oxygens_on_Si": 0.5, "share_of_its_oxygens_on_Hf": 0.65}, "La": {"effective_coordination_number": 5.11, "oxygen_bond_angstrom": 2.429, "share_of_its_oxygens_on_Si": 0.7, "share_of_its_oxygens_on_Hf": 0.4}}, "Si_O_Si_bridges": 40, "oxygens_on_one_Si": 16, "O_O_bonds": 0}, "structure_from_the_learned_potentials": {"cell_angstrom": [10.5, 10.5, 29.0], "elements": "O Si Si O Si Si O O O O O O O O Si Si O Si O O Si O Si O O O O O O O O O Si Si Si Si O Si O O O O O O O O O Si Si Si O O Si O Si Si Si O O Si O Si O O O O O O O O Si O O O O Hf O Hf Hf O O Hf O O Hf O O O O O O O O O Hf O O O O Hf Hf O Hf Hf Hf O O Hf O Hf O O Hf Hf Hf O Hf O Hf Hf O Hf O O O O O O O O O O O O Hf O O Hf O O Hf Hf O O O La Ca Ca O O O Ca O O O La O O Ca Ca Ca", "tags": "00111101010010011110101010000111100000111001111110000100010111100000100121211221211121122222111212121221122221222221121211111112212111122221121211111111111111111", "positions_angstrom": [[3.792, 8.636, 7.766], [7.759, 6.128, 6.033], [8.964, 1.088, 9.366], [4.921, 9.866, 12.387], [10.387, 8.808, 8.987], [1.311, 8.534, 11.83], [2.529, 9.743, 5.836], [4.086, 4.854, 9.916], [0.84, 8.974, 7.64], [9.617, 7.391, 8.999], [9.82, 1.981, 8.168], [0.315, 0.647, 6.148], [0.794, 8.874, 10.306], [5.934, 2.507, 5.742], [5.158, 8.145, 8.507], [6.129, 6.523, 16.628], [7.589, 5.8, 16.652], [3.191, 1.143, 9.161], [2.709, 2.496, 9.957], [5.305, 6.587, 8.124], [10.116, 1.286, 16.794], [7.894, 6.068, 7.644], [5.91, 5.718, 12.521], [7.062, 10.428, 5.696], [6.93, 3.44, 9.33], [6.581, 5.103, 5.584], [7.075, 1.338, 7.894], [5.059, 8.904, 5.459], [7.426, 7.683, 5.624], [5.054, 8.523, 10.062], [2.939, 8.297, 11.65], [8.629, 1.269, 13.064], [7.595, 4.272, 10.525], [0.003, 4.905, 6.171], [1.467, 10.311, 6.921], [2.9, 5.617, 5.966], [6.392, 8.9, 7.764], [5.436, 4.038, 6.05], [5.834, 4.46, 13.423], [5.432, 7.173, 12.803], [8.094, 3.378, 11.787], [0.161, 3.307, 6.018], [8.515, 2.015, 5.845], [6.633, 5.472, 11.115], [1.05, 9.916, 12.68], [9.807, 1.607, 10.683], [5.176, 2.456, 10.743], [9.379, 2.347, 12.087], [6.179, 1.909, 9.236], [7.073, 1.446, 6.276], [10.377, 5.223, 7.77], [4.625, 1.343, 8.474], [3.629, 8.592, 6.13], [8.892, 5.042, 9.958], [6.535, 8.962, 6.125], [9.963, 1.967, 6.548], [4.356, 5.309, 8.389], [3.212, 3.774, 12.157], [9.2, 5.596, 5.45], [3.823, 3.445, 10.724], [3.294, 0.049, 10.384], [4.08, 9.298, 11.116], [9.306, 10.035, 9.022], [1.372, 5.433, 5.498], [4.016, 4.548, 5.378], [2.956, 5.472, 7.591], [5.168, 4.098, 7.665], [2.117, 0.875, 7.995], [0.194, 3.047, 12.678], [3.246, 7.139, 5.558], [9.157, 5.873, 8.623], [7.387, 1.095, 10.14], [4.296, 7.444, 23.622], [0.441, 0.728, 15.529], [0.798, 10.258, 23.577], [6.008, 1.912, 19.613], [2.75, 3.016, 17.299], [0.798, 3.638, 22.087], [4.298, 8.89, 22.1], [1.025, 2.876, 19.798], [6.05, 5.053, 21.605], [6.18, 6.855, 19.88], [8.898, 8.319, 15.405], [3.274, 0.32, 18.625], [4.297, 3.637, 22.089], [0.699, 6.623, 15.913], [3.03, 7.967, 17.8], [6.05, 10.303, 21.615], [0.797, 5.004, 23.562], [7.796, 10.257, 23.576], [7.8, 5.004, 23.562], [2.548, 5.052, 21.606], [5.864, 3.008, 17.923], [5.962, 7.568, 17.936], [5.064, 8.708, 14.212], [7.795, 2.2, 23.618], [3.537, 1.585, 14.107], [7.795, 7.444, 23.62], [4.862, 5.462, 16.697], [6.047, 6.3, 23.192], [9.388, 6.908, 16.562], [4.296, 2.198, 23.62], [0.798, 8.891, 22.102], [2.638, 6.653, 16.012], [0.973, 3.879, 18.113], [2.548, 2.523, 21.804], [9.548, 7.777, 21.81], [7.798, 8.891, 22.101], [9.546, 10.304, 21.62], [9.452, 6.634, 19.772], [6.047, 7.777, 21.809], [2.547, 10.304, 21.617], [9.547, 6.298, 23.192], [9.546, 1.056, 23.201], [2.547, 6.299, 23.192], [0.891, 6.68, 20.105], [6.584, 0.591, 16.2], [0.798, 2.2, 23.616], [1.715, 0.737, 19.717], [6.047, 1.052, 23.199], [2.371, 5.428, 18.069], [2.736, 6.934, 19.531], [4.456, 5.778, 19.513], [6.7, 10.11, 14.456], [7.708, 2.744, 19.925], [4.372, 8.397, 20.017], [6.177, 0.216, 18.426], [9.547, 2.525, 21.806], [4.302, 10.256, 23.574], [7.641, 5.649, 19.499], [4.299, 5.003, 23.562], [9.557, 7.915, 18.217], [9.956, 5.246, 18.269], [3.293, 8.162, 14.89], [4.561, 9.341, 18.156], [9.548, 5.052, 21.604], [6.046, 2.524, 21.805], [7.796, 3.639, 22.087], [2.548, 7.778, 21.81], [0.832, 9.516, 20.04], [4.183, 4.134, 18.225], [2.547, 1.054, 23.2], [7.796, 8.242, 20.092], [0.798, 7.444, 23.621], [8.578, 0.706, 16.833], [6.189, 1.523, 12.935], [8.048, 3.928, 17.978], [2.752, 0.825, 15.979], [6.173, 2.157, 15.222], [0.376, 0.759, 18.156], [4.348, 3.074, 19.982], [1.37, 5.135, 12.918], [0.653, 7.249, 12.498], [10.078, 2.914, 16.952], [2.698, 5.218, 14.731], [9.646, 9.854, 14.038], [4.786, 10.002, 16.239], [6.031, 7.44, 15.346], [2.045, 1.56, 12.433], [9.165, 9.93, 19.11], [4.209, 3.64, 14.699]]}, "structure_after_r2SCAN": {"cell_angstrom": [10.5, 10.5, 29.0], "elements": "O Si Si O Si Si O O O O O O O O Si Si O Si O O Si O Si O O O O O O O O O Si Si Si Si O Si O O O O O O O O O Si Si Si O O Si O Si Si Si O O Si O Si O O O O O O O O Si O O O O Hf O Hf Hf O O Hf O O Hf O O O O O O O O O Hf O O O O Hf Hf O Hf Hf Hf O O Hf O Hf O O Hf Hf Hf O Hf O Hf Hf O Hf O O O O O O O O O O O O Hf O O Hf O O Hf Hf O O O La Ca Ca O O O Ca O O O La O O Ca Ca Ca", "tags": "00111101010010011110101010000111100000111001111110000100010111100000100121211221211121122222111212121221122221222221121211111112212111122221121211111111111111111", "positions_angstrom": [[3.792, 8.636, 7.766], [7.759, 6.128, 6.033], [8.936, 1.071, 9.323], [4.843, 9.788, 12.359], [10.356, 8.81, 8.954], [1.294, 8.506, 11.764], [2.529, 9.743, 5.836], [4.089, 4.838, 9.916], [0.84, 8.974, 7.64], [9.602, 7.388, 9.002], [9.82, 1.981, 8.168], [0.315, 0.647, 6.148], [0.745, 8.902, 10.279], [5.934, 2.507, 5.742], [5.158, 8.145, 8.507], [6.069, 6.207, 16.407], [7.537, 5.502, 16.4], [3.192, 1.129, 9.147], [2.71, 2.482, 9.934], [5.305, 6.587, 8.124], [10.031, 0.989, 16.616], [7.894, 6.068, 7.644], [5.872, 5.66, 12.436], [7.062, 10.428, 5.696], [6.952, 3.416, 9.309], [6.581, 5.103, 5.584], [7.075, 1.338, 7.894], [5.059, 8.904, 5.459], [7.426, 7.683, 5.624], [5.076, 8.528, 10.053], [2.895, 8.197, 11.526], [8.679, 1.16, 12.993], [7.628, 4.235, 10.503], [0.003, 4.905, 6.171], [1.467, 10.311, 6.921], [2.9, 5.617, 5.966], [6.392, 8.9, 7.764], [5.436, 4.038, 6.05], [5.824, 4.413, 13.347], [5.338, 7.107, 12.644], [8.108, 3.317, 11.759], [0.161, 3.307, 6.018], [8.515, 2.015, 5.845], [6.672, 5.441, 11.072], [1.101, 9.872, 12.642], [9.801, 1.559, 10.637], [5.182, 2.44, 10.709], [9.394, 2.287, 12.048], [6.165, 1.904, 9.224], [7.073, 1.446, 6.276], [10.377, 5.223, 7.77], [4.625, 1.343, 8.474], [3.629, 8.592, 6.13], [8.928, 5.012, 9.949], [6.535, 8.962, 6.125], [9.963, 1.967, 6.548], [4.356, 5.309, 8.389], [3.216, 3.709, 12.138], [9.2, 5.596, 5.45], [3.826, 3.419, 10.703], [3.27, 0.019, 10.357], [4.032, 9.244, 11.069], [9.256, 10.016, 8.963], [1.372, 5.433, 5.498], [4.016, 4.548, 5.378], [2.956, 5.472, 7.591], [5.168, 4.098, 7.665], [2.117, 0.875, 7.995], [0.195, 3.013, 12.627], [3.246, 7.139, 5.558], [9.157, 5.873, 8.623], [7.354, 1.06, 10.137], [4.249, 7.057, 23.397], [0.31, 0.391, 15.352], [0.752, 9.872, 23.352], [5.966, 1.573, 19.402], [2.672, 2.692, 17.122], [0.751, 3.252, 21.862], [4.252, 8.503, 21.875], [0.961, 2.576, 19.61], [6.003, 4.667, 21.381], [6.131, 6.506, 19.648], [8.823, 8.047, 15.231], [3.22, -0.023, 18.441], [4.25, 3.251, 21.864], [0.63, 6.341, 15.668], [2.985, 7.662, 17.61], [6.003, 9.916, 21.391], [0.75, 4.617, 23.337], [7.749, 9.871, 23.352], [7.753, 4.618, 23.337], [2.501, 4.665, 21.381], [5.795, 2.607, 17.688], [5.91, 7.239, 17.727], [4.982, 8.567, 14.118], [7.748, 1.813, 23.393], [3.438, 1.411, 13.998], [7.748, 7.058, 23.396], [4.852, 5.107, 16.529], [6.0, 5.913, 22.967], [9.325, 6.612, 16.338], [4.249, 1.811, 23.395], [0.751, 8.505, 21.878], [2.556, 6.465, 15.825], [0.922, 3.558, 17.916], [2.502, 2.137, 21.58], [9.501, 7.39, 21.586], [7.751, 8.504, 21.876], [9.5, 9.917, 21.396], [9.404, 6.281, 19.537], [6.0, 7.39, 21.584], [2.5, 9.918, 21.393], [9.5, 5.912, 22.967], [9.499, 0.67, 22.976], [2.5, 5.913, 22.967], [0.838, 6.344, 19.908], [6.511, 0.412, 16.04], [0.751, 1.813, 23.392], [1.658, 0.391, 19.514], [6.0, 0.666, 22.974], [2.316, 5.114, 17.874], [2.685, 6.602, 19.321], [4.401, 5.435, 19.316], [6.711, 9.906, 14.338], [7.656, 2.422, 19.698], [4.334, 8.064, 19.802], [6.136, -0.139, 18.267], [9.5, 2.138, 21.582], [4.255, 9.869, 23.349], [7.578, 5.294, 19.26], [4.252, 4.617, 23.338], [9.508, 7.584, 18.008], [9.898, 4.924, 18.041], [3.177, 8.016, 14.737], [4.524, 9.028, 17.952], [9.502, 4.665, 21.38], [5.999, 2.138, 21.581], [7.75, 3.252, 21.863], [2.501, 7.391, 21.585], [0.789, 9.164, 19.807], [4.125, 3.797, 18.012], [2.501, 0.668, 22.975], [7.751, 7.886, 19.875], [0.751, 7.058, 23.396], [8.476, 0.478, 16.737], [6.286, 1.349, 12.77], [7.985, 3.595, 17.707], [2.635, 0.527, 15.754], [6.188, 1.971, 15.011], [0.312, 0.464, 17.969], [4.302, 2.73, 19.766], [1.328, 5.084, 12.816], [0.552, 7.277, 12.465], [10.044, 2.616, 16.737], [2.7, 5.042, 14.57], [9.579, 9.545, 13.79], [4.736, 9.771, 16.051], [5.884, 7.167, 15.168], [2.004, 1.499, 12.327], [9.092, 9.59, 18.88], [4.174, 3.443, 14.489]]}, "run_times": ["melt and quench of 2 cells with the learned potential PET-MAD, 64 runs (161 atoms): 1,942 to 5,912 s each on 4 vCPUs (AMD EPYC, Intel Xeon).", "r²SCAN relaxation, 128 runs (161 atoms): 113 to 760 s each on 16 vCPUs (AMD EPYC, Intel Xeon).", "HSE06 single point, 4 runs (161 atoms): 579 to 783 s each on 16 vCPUs (AMD EPYC, Intel Xeon)."]}